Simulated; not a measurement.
{"property": "capture of carriers at a defect's level", "host": "wurtzite GaN", "formula": "GaN", "space_group": "P6_3mc", "defect": "an interstitial Ti", "symbol": "Ti_i", "level": "(+4/+3)", "series": ["Capture at the levels of Ti_i in wurtzite GaN", "Capture at the (+4/+3) level of Ti_i in wurtzite GaN, alone and with a neighbouring defect", "Capture at the (+4/+3) level of interstitials in wurtzite GaN", "Capture at the (+4/+3) level of interstitial Ti, in several hosts"], "method": "Every value is calculated by DFT, and not measured, in our plane-wave PAW DFT code. Each is under its method's name: the screened hybrid HSE06; DD-r²SCAN, which is r²SCAN with a share of 1/ε∞ = 0.184 of unscreened exact exchange; the middle-range hybrid HISS; or plain r²SCAN, whose gap is too narrow. The cell has 156 sites, on r²SCAN's lattice, with one mean-value k-point and smooth cutoffs centred on 480 eV (HSE06 and HISS) and 510 eV (DD-r²SCAN and r²SCAN). Each charge's start came from a search of many sites, shapes and spins in r²SCAN and HSE06. HSE06 relaxed those starts. To find two states that a downhill path joins, one charge's structure is then given the other charge and relaxed. Each method relaxed both states at those spins, and followed each along the line through the minima, with closed shells kept unpolarised. Lower electronic states were searched for at both minima's structures, and not at the other points. The points take a looser SCF tolerance than the default, which moved a test's energy by under 0.2 meV. Where the carrier leaves its orbital on the defect, the difference of the two curves is extended as a straight line. Levels have Kumagai and Oba's correction (Phys. Rev. B 89, 195205), and count from that method's own band edges. The ions beyond the cell are added, as a second vibration that a point charge displaces, to the relaxation energies, Huang–Rhys factors, light, barriers and cross-sections. Cross-sections follow Alkauskas, Yan and Van de Walle (Phys. Rev. B 90, 075202), on each method's anharmonic curves. All take HSE06's electron–phonon coupling with the bands within 26 meV of the edge, uncorrected for the cell's charge, and a point charge's Sommerfeld factor at HSE06's harmonic mean mass. That analysis is by our own code. There is no spin–orbit coupling, dispersion term, vibrational entropy or narrowing of the gap by vibrations.", "lab_check": {"result": "This kind missed most of the marks that were set before it was compared with measurements. Only its levels passed. The figures are HSE06's, mostly for Si, Ge and GaN, and no gate oxide or silicon nitride was checked.", "levels": "Passed in HSE06 and DD-r²SCAN, and missed in the other two. 55 of 57 were found, and missed by 0.13 eV on average (10% of the gap), and by up to 0.67. DD-r²SCAN's missed by 0.13, HISS's by 0.18 and r²SCAN's by 0.28. Differences within a host missed by 0.14 eV, which is 90% of their mean size, though those over 0.2 eV had the right sign in 93% of pairs. The only three in oxides (Ga₂O₃ and ZnO) were all about 0.4 eV too shallow (34 to 71% of their depth). HSE06's gaps of GaN and AlN are 8% too narrow, and the other hybrids' 5 to 16% too wide. Oxides' gaps may be further off.", "relaxation_energies": "Missed. 20 were too large by 0.17 eV on average (53% of the measured mean), as an offset and not a factor, and the other hybrids' were larger still. In GaN about 0.07 eV of that comes from how the measured ones are defined. Changes within a host were good to 28%, and those over 0.1 eV had the right sign in 96% of pairs. Ten phonon energies were 37% too low, largely as they leave out the ions beyond the cell.", "light": "Missed. All 16 energies were too low, by 0.45 eV on average (17%; DD-r²SCAN's missed by 12% and HISS's by 11%) and by up to 1.3 in ZnO, though changes over 0.2 eV within a host all had the right sign. Ten widths in GaN were within 11% on average, but their order was unreliable.", "cross_sections": "Missed badly. 30 of 44 got a value. The 16 that release under three times their relaxation energy were off by a median factor of 10, and by up to 10⁵. The other 14 were off by a median factor of about 6,000, and by up to 10¹⁰ or more, nearly all too low, as were all 7 at attractive centres.", "barriers": "Missed. The cross-sections' own had a value for only 11, which missed by 0.02 eV on average, or as much as their size. Of the 16 classical barriers on the curves, 8 were under 0.1 eV, and the rest were 0.12 to 2.3 eV. So a high barrier or a small cross-section here doesn't show that the real capture is slow."}, "known_error": "A random sample, of 69 levels of 25 defects, was repeated in HSE06 in a cell about twice as large, at one k-point. In gaps over 2 eV the levels moved by 0.3% of the gap on average, the relaxation energies by 1.5% of their mean and the barriers by 5% of theirs. In narrower gaps those were 1.3%, 7% and 27%, the last mostly in a few cases. Cross-sections typically moved under twofold, but at worst by over 10⁵ (in Ge). By the later, fuller set of those repeats, about one in nine distances between the minima, and one in seven Huang–Rhys factors, moved by 10% or more. Searching 26 crossings in all coordinates changed their barriers by about 20% of their mean, and lowered 5 by over 0.1 eV. In a small cell, VASP's HSE06 repeated 172 sums of the two relaxation energies to 0.3% of their mean in the wider gaps, and to 0.5% in the narrower. In one more it ended in another electronic state, and was 55% higher. A barrier that rests on an extended curve is rough. Searching 47 defects again, with three times the random moves, found a state that was over 0.1 eV lower at 5 of their 154 stable charges (3%), all in oxides.", "definitions": "Q is the mass-weighted distance along the straight line from the higher charge's minimum (x = 0) to the lower's (x = 1). A charge's relaxation energy is its energy at the other's structure above its own minimum. Its phonon energy is from the cell's curvature along Q about that minimum, and its Huang–Rhys factor counts the phonons in its relaxation. A barrier on the curves is the least classical energy at which the two states meet, with the carrier at its band's edge. Tunnelling or a crossing off the line can make a real activation energy far lower, and a repulsive centre's field adds to it. Marcus's is (released − λ)²/4λ, for the mean relaxation energy λ, where the two are within twofold. A capture is inverted if it releases more than the final charge's relaxation energy. Light's energies are vertical ones, between the level and that band's edge. They're given where they lie in the gap and both charges keep the carrier on the defect, and don't show that it glows. A width is at half height, for a Gaussian. It takes one vibration along the line for all those in the cell, and so is narrower than they would give wherever soft and stiff ones both take part. A cross-section is for direct capture by many phonons alone, into one final structure, and is the coefficient over √(3kT/m), with the density-of-states mass. It leaves out capture through excited or hydrogen-like states, other vibrations, Auger capture and light, so a real one can be far larger. The carrier is taken to be in its band, though many oxides trap holes by themselves. A host's atom between the sites, with an empty site beside it, has sometimes just swung aside by about 1 Å, with its bonds whole. A small v is a vacancy.", "notes_with_values_in_HSE06_unless_they_name_another_method": ["Some of these results are doubtful; see the notes after them."], "band_gap_eV": {"HSE06": 3.21, "DD-r²SCAN": 3.69, "HISS": 4.06, "r²SCAN": 2.36}, "level_above_valence_band_eV": {"HSE06": 0.7, "DD-r²SCAN": 0.85, "HISS": 0.74, "r²SCAN": 0.37}, "distance_between_the_minima_u½Å": {"HSE06": 1.88, "DD-r²SCAN": 1.87, "HISS": 1.8, "r²SCAN": 2.0}, "longest_move_of_an_atom_Å": {"HSE06": 0.16, "DD-r²SCAN": 0.16, "HISS": 0.14, "r²SCAN": 0.18}, "part_of_each_relaxation_energy_from_ions_beyond_the_cell_eV": 0.14, "states": [{"charge": 4, "net_spin_μB": 0, "structure_in_HSE06": "One Ti lies between the sites, with 6 N at 1.80 to 2.68 Å and 6 Ga at 2.52 to 2.71 Å. Of the host's other atoms, these have drawn together: Ga–Ga from 3.18 to 2.64 Å and Ga–N from 3.23 to 2.24 Å. Of the host's other atoms, these have drawn apart: Ga–N from 1.95 to 2.87 Å. Only an atom's twelve nearest neighbours are counted, and others may be as near as the last.", "relaxation_energy_eV": {"HSE06": 0.67, "DD-r²SCAN": 0.68, "HISS": 0.74, "r²SCAN": 0.62}, "phonon_energy_meV": {"HSE06": 37, "DD-r²SCAN": 38, "HISS": 41, "r²SCAN": 34}, "Huang_Rhys_factor": {"HSE06": 16.0, "DD-r²SCAN": 16.0, "HISS": 16.0, "r²SCAN": 16.0}}, {"charge": 3, "net_spin_μB": 1, "structure_in_HSE06": "One Ti lies between the sites, with 6 N at 1.83 to 2.68 Å and 5 Ga at 2.46 to 2.58 Å. Of the host's other atoms, these have drawn together: Ga–Ga from 3.18 to 2.63 Å and Ga–N from 3.23 to 2.20 Å. Of the host's other atoms, these have drawn apart: Ga–N from 1.95 to 2.97 Å.", "relaxation_energy_eV": {"HSE06": 0.76, "DD-r²SCAN": 0.78, "HISS": 0.83, "r²SCAN": 0.7}, "phonon_energy_meV": {"HSE06": 37, "DD-r²SCAN": 38, "HISS": 41, "r²SCAN": 33}, "Huang_Rhys_factor": {"HSE06": 18.0, "DD-r²SCAN": 18.0, "HISS": 18.0, "r²SCAN": 18.0}}], "electron_capture": {"reaction": "Ti_i(+4) + e⁻ → Ti_i(+3)", "centre": "attractive", "energy_released_eV": {"HSE06": 2.52, "DD-r²SCAN": 2.84, "HISS": 3.32, "r²SCAN": 2.0}, "barrier_rests_on_an_extended_curve_in": "HSE06, DD-r²SCAN, HISS and r²SCAN", "Marcus's_barrier_eV": {"HSE06": 1.14, "DD-r²SCAN": 1.53, "HISS": 2.04, "r²SCAN": 0.67}, "emitted_light_eV": {"HSE06": 1.76, "DD-r²SCAN": 2.06, "HISS": 2.49, "r²SCAN": 1.29}, "its_width_at_0_K_eV": {"HSE06": 0.46, "DD-r²SCAN": 0.47, "HISS": 0.5, "r²SCAN": 0.43}, "absorbed_light_that_frees_the_carrier_eV": {"HSE06": 3.19, "DD-r²SCAN": 3.52, "HISS": 4.06}, "doubts_on_the_cross_section": "In HSE06 the capture releases over three times its relaxation energy, where one vibration gives far too little, and other routes usually take over. An attractive centre often captures much faster through its hydrogen-like states.", "direct_multiphonon_cross_section_at_300_K_cm²": {"HSE06": 4e-23, "DD-r²SCAN": "under 1e-24", "HISS": "under 1e-24", "r²SCAN": 3.5e-20}, "in_HSE06": {"coupling_eV_per_u½Å": 0.01, "coupling_taken_at": "Ti_i(+3)", "Sommerfeld_factor_at_300_K": 29.0, "coefficient_at_300_K_cm³_per_s": 1e-15, "cross_section_cm²": {"150 K": 5.1e-24, "450 K": 4.6e-22}, "its_activation_energy_near_300_K_eV": 0.13}}, "hole_capture": {"reaction": "Ti_i(+3) + h⁺ → Ti_i(+4)", "centre": "repulsive", "energy_released_eV": {"HSE06": 0.7, "DD-r²SCAN": 0.85, "HISS": 0.74, "r²SCAN": 0.37}, "barrier_on_the_curves_eV": {"HSE06": 0.0, "DD-r²SCAN": 0.01, "HISS": 0.0, "r²SCAN": 0.03}, "Marcus's_barrier_eV": {"HSE06": 0.0, "DD-r²SCAN": 0.0, "HISS": 0.0, "r²SCAN": 0.03}, "emitted_light_eV": {"DD-r²SCAN": 0.17}, "absorbed_light_that_frees_the_carrier_eV": {"HSE06": 1.45, "DD-r²SCAN": 1.63, "HISS": 1.57, "r²SCAN": 1.07}, "doubts_on_the_cross_section": "A point charge overstates the repulsion of so heavy or weakly screened a carrier.", "direct_multiphonon_cross_section_at_300_K_cm²": {"HSE06": 3.5e-22, "DD-r²SCAN": 2.7e-22, "HISS": 3e-22, "r²SCAN": 1.2e-22}, "its_range_among_the_hybrids_in_decades": 0.1, "in_HSE06": {"coupling_eV_per_u½Å": 0.0044, "coupling_taken_at": "Ti_i(+4)", "Sommerfeld_factor_at_300_K": 1.5e-06, "coefficient_at_300_K_cm³_per_s": 3.5e-15, "cross_section_cm²": {"150 K": 6.8e-24, "450 K": 2.1e-21}, "its_activation_energy_near_300_K_eV": 0.12}}, "agreement_between_methods": {"the_level_lies": {"in the gap's lower half": "HSE06, DD-r²SCAN, HISS and r²SCAN"}, "the_lower_barrier_on_the_curves_is": {"the hole's": "HSE06, DD-r²SCAN, HISS and r²SCAN"}, "the_electron's_capture_is": {"inverted": "HSE06, DD-r²SCAN, HISS and r²SCAN"}, "the_hole's_capture_is": {"inverted": "HSE06, DD-r²SCAN and HISS", "not inverted": "r²SCAN"}, "range_of_λ_among_the_hybrids_as_percent_of_its_mean": 10}, "atoms_in_HSE06": {"orbital_that_takes_the_carrier": "By Löwdin's projections at x = 0.5 and one k-point, which can make like atoms differ, it has 78% on Ti1 (mostly d), and 1% on the half of the atoms that is furthest from the defect.", "bonds_and_near_distances_that_change_most_Å_from_+4_to_+3": ["N3–Ti1 1.995 → 2.169", "N2–Ti1 1.993 → 2.166", "Ga3–Ti1 2.589 → 2.463", "Ga4–Ti1 2.709 → 2.812", "N3–Ga6 2.146 → 2.050", "N2–Ga5 2.134 → 2.044"], "columns": "atom | place at x = 0, in Å from the defect's middle | move to x = 1, in Å | moments at x = 0 and 1, in μB | Bader charges likewise", "nearest_atoms": ["Ti1 | 0.00 0.00 0.00 | 0.10 -0.06 -0.11 | 0.00 0.78 | 1.97 1.70", "N1 | 1.31 -0.76 0.97 | 0.04 -0.02 0.06 | 0.00 -0.02 | -1.53 -1.60", "N2 | -0.17 1.82 0.80 | -0.01 0.06 0.02 | 0.00 0.03 | -1.66 -1.70", "N3 | -1.66 -0.77 0.80 | -0.06 -0.02 0.03 | 0.00 0.03 | -1.66 -1.70", "N4 | -0.23 -1.63 -1.63 | -0.01 -0.03 -0.04 | 0.00 0.02 | -1.70 -1.70", "N5 | 1.30 1.01 -1.63 | 0.02 0.03 -0.04 | 0.00 0.02 | -1.70 -1.70", "Ga1 | -0.28 2.16 -1.27 | 0.01 0.01 0.08 | 0.00 0.01 | 1.65 1.64", "Ga2 | -2.01 -0.84 -1.27 | -0.01 -0.01 0.08 | 0.00 0.01 | 1.65 1.64", "Ga3 | 1.53 -0.89 -1.89 | 0.00 0.00 -0.04 | 0.00 0.04 | 1.64 1.60", "Ga4 | -1.89 1.09 1.60 | 0.04 -0.02 -0.03 | 0.00 0.01 | 1.66 1.68", "Ga5 | -0.20 3.83 1.52 | 0.00 -0.03 -0.01 | 0.00 0.00 | 1.69 1.70", "Ga6 | -3.43 -1.74 1.52 | 0.03 0.02 -0.01 | 0.00 0.00 | 1.69 1.69"]}, "curves_in_HSE06": {"columns": "x | Q in u½Å | the cell's energy in eV above its own minimum, of Ti_i(+4) | of Ti_i(+3). Brackets mark a point that the curve leaves out, as one charge's electrons are changing their state there or before it, and a dash one that wasn't obtained.", "points": ["-1.84 | -3.47 | 2.631 | –", "-1.41 | -2.64 | 1.428 | –", "-0.96 | -1.81 | 0.626 | (2.393)", "0.00 | 0.00 | 0.000 | 0.615", "0.25 | 0.47 | 0.036 | 0.341", "0.50 | 0.94 | 0.138 | 0.150", "1.00 | 1.88 | 0.525 | 0.000", "1.48 | 2.80 | 1.110 | 0.135", "2.03 | 3.81 | 1.993 | 0.594", "2.58 | 4.86 | 3.157 | 1.400", "3.16 | 5.95 | 4.662 | 2.608"]}, "host_crystal": {"primitive_cell_Å": ["3.1839 0.0000 0.0000", "-1.5920 2.7574 0.0000", "0.0000 0.0000 5.1846"], "supercell_matrix": [[3, -1, 1], [-2, -3, 2], [1, -2, -2]], "nearest_image_Å": 12.6, "means_over_directions_in_r²SCAN": {"optical_permittivity": 5.43, "static_permittivity": 9.95, "mean_longitudinal_optical_phonon_meV": 91}, "masses_of_one_band_and_valley_in_HSE06": {"electron": {"density_of_states": 0.2, "harmonic_mean": 0.2}, "hole": {"density_of_states": 1.4, "harmonic_mean": 0.51}}}, "notes_on_the_results": {"notes_with_values_in_HSE06_unless_they_name_another_method": ["In HSE06, DD-r²SCAN and HISS the charge correction of Ti_i(+4) is large or fits poorly, so the level is less sure."]}, "run_times": ["HSE06 relaxation and search for lower electronic states in our DFT code, 3 runs (157 atoms): 20 to 27 s each on one H100.", "HSE06 in our DFT code: both charges' relaxations, the points of both curves, and the searches for lower electronic states (157 atoms): 166 s on one H100.", "HSE06 relaxation of the perfect supercell, and band edges in the primitive cell, in our DFT code (156 atoms): 19 s on one H200.", "HSE06 electron–phonon couplings with the band edges in our DFT code (157 atoms): 124 s on one H100.", "DD-r²SCAN in our DFT code: both charges' relaxations, the points of both curves, and the searches for lower electronic states (157 atoms): 198 s on one H100.", "DD-r²SCAN relaxation of the perfect supercell, and band edges in the primitive cell, in our DFT code (156 atoms): 17 s on one H200.", "HISS in our DFT code: both charges' relaxations, the points of both curves, and the searches for lower electronic states (157 atoms): 220 s on one H100.", "HISS relaxation of the perfect supercell, and band edges in the primitive cell, in our DFT code (156 atoms): 28 s on one H200.", "r²SCAN in our DFT code: both charges' relaxations, the points of both curves, and the searches for lower electronic states (157 atoms): 920 s on 32 vCPUs (AMD EPYC 9755).", "r²SCAN relaxation of the perfect supercell, and band edges in the primitive cell, in our DFT code (156 atoms): 12 s on one H200."]}